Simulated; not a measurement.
{"formula": "Sc5CuZn4", "space_group": "P4/mmm", "property": "optical response and colour of a metal", "method": {"name": "r²SCAN", "program": "dft", "known_error": "In our tests on 21 metals, its reflectance near 633 nm missed the measured one by 4 percentage points in the median, but by 19 to 28 in copper, TiN and AuAl₂, and in an earlier test by 38 in VN."}, "notes": ["The spectrum is that of independent particles, without local fields or spin–orbit coupling. The free electrons' damping isn't calculated, but taken as 0.1 eV. The transitions between bands are smeared by 0.1 eV, and their lifetimes, which would smooth peaks and dips, are left out.", "A reflectance is a flat surface's at normal incidence, and the colour is that of its mirror reflection in daylight. They and ε are means over polarisations. The film is free-standing and has that mean ε, and the sunlight is AM1.5G. The sphere is far smaller than the wavelength, and a value for a range is a mean over photon energy.", "The lowest plasmon is taken as the first energy at which ε₁ rises through zero with an ε₂ under 2, or under 5 if that zero is sharp. The strongest peak of energy loss can lie far higher. Over 8 eV ε₁ often grazes zero, so the plasmon can be many eV wide, and another zero could have counted. Its energy hasn't been tested against measurement."], "structure": {"cell": {"a": 3.304, "c": 16.643}, "sites": [["Sc", "1a", 0, 0, 0], ["Sc", "2g", 0, 0, 0.2023], ["Sc", "2g", 0, 0, 0.4051], ["Cu", "1d", 0.5, 0.5, 0.5], ["Zn", "2h", 0.5, 0.5, 0.1014], ["Zn", "2h", 0.5, 0.5, 0.3027]], "relaxed_in": "r²SCAN", "starting_structure": "a calculated one from the Alexandria database"}, "values": {"unscreened_plasma_energy_of_free_electrons_eV": 4.37, "least_unscreened_plasma_energy_over_polarisations_eV": 3.9, "polarisation_of_plasmon_and_onset": "across c", "lowest_plasmon_eV": 13.33, "interband_onset_eV": null, "reflectance_percent": {"450 nm": 45, "550 nm": 46, "633 nm": 47, "650 nm": 48}, "permittivity_at_633_nm": {"ε1": 1.1, "ε2": 15}, "interband_ε2": {"0.5 eV": 22, "0.75 eV": 7.5, "1 eV": 5.9, "1.25 eV": 13, "1.5 eV": 17, "2 eV": 14, "3 eV": 11, "5 eV": 8.3}, "colour_CIELAB": {"L*": 74, "a*": 1, "b*": 2, "C*": 2}, "sunlight_absorbed_by_an_opaque_piece_percent": 48, "daylight_through_a_10_nm_film_percent": 32, "width_of_hyperbolic_range_eV": 0.0, "absorption_of_a_small_sphere_in_water_um2_per_um3": {"400 to 700 nm": 19, "700 to 1350 nm": 8.9}, "mean_interband_ε2_from_800_to_2500_nm": 11}, "ground_state": {"method": "r²SCAN", "program": "dft", "energy_above_hull_meV_per_atom": 1, "magnetic_order": "none"}, "notes_on_the_results": {"notes": ["The free electrons' plasma energy is 4.37 eV (4.6 across c and 3.9 along c). The plasmon is given for light polarised across c, where the crystal conducts best. That polarisation's ε₁ first rises through zero at 1.11 eV, but with an ε₂ of 9.9 that is too damped to count as a plasmon. The lowest zero that is sharp, or has little loss, is the plasmon at 13.33 eV.", "Up to 8 eV, the mean ε₂ of the transitions between bands has local peaks of 17 at 1.6 eV and 11 at 6.1 eV. For light polarised across c, the ε₂ of the transitions between bands is already over 1 at 0.3 eV, the lowest energy that is looked at, so no onset is given. A clear window, in which it stays under 1 just above the plasmon, is looked for only where the plasmon lies under 5 eV.", "Between 0.5 and 5 eV, a small sphere of it in water absorbs with its most prominent peak at 1.04 eV, where its cross-section for each volume is 13 μm² per μm³ and ε is −4.2 + 8.2i for the polarisation that absorbs most. By 5 eV that cross-section has risen further, to 54. The sphere's plasmon needs ε₁ near −3.5 and a small ε₂.", "From 2.80 eV to 3.03 eV, ε₁ is negative for one polarisation and positive for another, and that is the widest of several such stretches. But to count as hyperbolic it has to be larger in size than ε₂ in both, and no such range is 0.05 eV wide. Within that stretch it comes nearest at 2.84 eV, where ε is 0.31 + 12i across c and −0.28 + 12i along c."]}, "run_times": {"this_property": ["r²SCAN single point with independent-particle optics (10 atoms, 324 k-points, 162-point k-mesh for the optics, 143 bands, k·p interpolation between the k-points): 75 s on 4 vCPUs (AMD EPYC)."]}}